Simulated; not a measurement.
{"formula": "Cu2CdSnSeS3", "space_group": "Cm", "property": "surface energy and band edges", "of": {"face": "(2 0 -1)", "terminations": ["CdSnS2, with Cu2SeS at 1.99 Å beneath it as cut", "Cu2SeS, with CdSnS2 at 1.99 Å beneath it as cut"]}, "method": {"name": "r²SCAN on a slab, with HSE06 for the band edges that are marked so", "program": "dft", "known_error": "In our tests on ten faces, ionisation energies were on average 0.4 eV off in HSE06 and 0.8 in r²SCAN, and up to 1.1 and 1.7 too low (MgO), and seven faces' affinities 0.3 and 0.4 eV off on average, and up to 0.9 and 1.2; the surface energy is untested."}, "notes": ["The band edges given are the crystal's own.", "The surface stress is rough: in our test on one face of a metal, it went from 0.8 to 1.9 N/m with the mesh and the thickness.", "The cut breaks 4.5 Cu–S (2.31 Å), 2.3 Cd–S (2.55 Å) and 2.3 Sn–Se (2.55 Å) bonds per nm², for the two new faces together.", "The slab's two sides differ, so its energy and stress are their means, and any pair of numbers is in the order of the terminations.", "The slab is bare and stoichiometric. A learned potential (PET-OMat) chose its cut and starting positions, from which r²SCAN relaxed it, with its middle held. A reconstruction may have been missed.", "The values leave out spin–orbit coupling.", "The remaining notes are on the crystal's structure and ground state.", "r²SCAN puts Cu's and Ag's filled d levels too high, so such a compound's gap is typically 0.6 to 1.1 eV too narrow, and can close."], "caution": "Some of these results are doubtful; see the notes after them.", "structure": {"cell": {"a": 7.983, "b": 7.986, "c": 6.79, "beta": 125.66}, "sites": [["Cu", "4b", 0, 0.2354, 0], ["Cd", "2a", 0.4931, 0, 0.4782], ["Sn", "2a", 0.9869, 0, 0.4844], ["Se", "2a", 0.3792, 0, 0.773], ["S", "2a", 0.8859, 0, 0.7622], ["S", "4b", 0.3524, 0.2596, 0.2079]], "relaxed_in": "r²SCAN", "starting_structure": "a calculated one from the Open Quantum Materials Database", "slab": {"atoms": 40, "thickness_A": 20.0, "surface_cell": {"a": 6.81, "b": 6.81, "gamma": 108.2}}}, "values": {"mean_surface_energy_J_per_m2": 0.5, "ionisation_energy_eV": [5.2, 5.66], "electron_affinity_eV": [4.97, 5.43], "ionisation_energy_hse06_eV": [5.54, 6.13], "electron_affinity_hse06_eV": [4.57, 5.16], "work_function_eV": [5.2, 5.65], "mean_tensile_surface_stress_averaged_over_directions_N_per_m": 0.5, "outer_atoms_move_out_from_slab_middle_A": [{"Cd": -0.39, "S": -0.02, "Sn": 0.35}, {"S": -0.02, "Cu": -0.54, "Se": 0.26}]}, "ground_state": {"method": "r²SCAN", "program": "dft", "energy_above_hull_meV_per_atom": 17, "magnetic_order": "none"}, "notes_on_the_results": {"notes": ["The slab has no gap, because its faces have states of their own or charge passes between them. Moments or a larger reconstruction could open a gap and lower the energy.", "HSE06 was run on a mesh that is coarse for a slab with no gap, so its band edges are less sure.", "Another cut of this face gives 0.51 J/m², as the mean of its two sides."]}, "run_times": {"this_property": ["The learned potential PET-OMat, first guess at the structure, which DFT may not use (8 atoms): 10 s on 4 vCPUs (AMD EPYC).", "The learned potential PET-OMat, screening and relaxations of candidate slabs, 4 runs (at most 128 atoms): from 45 s (1 face) to 2.8 min (13 faces) on 16 vCPUs, summing to 5.6 min.", "r²SCAN single point, 26 runs: from 20 s (16 atoms, 108 k-points) to 5.6 min (80 atoms, 35 k-points, cell with vacuum) on 16 vCPUs (AMD EPYC), summing to 36 min.", "r²SCAN single point, 6 runs: from 20 s (8 atoms, 225 k-points) to 39 s (24 atoms, 9 k-points, cell with vacuum) on 4 vCPUs (AMD EPYC), summing to 3.2 min.", "r²SCAN single point, 3 runs (8 atoms): from 14 s (175 k-points) to 1.9 min (1,120 k-points) on 4 vCPUs, summing to 2.5 min.", "r²SCAN relaxation in a fixed cell, 14 runs (cell with vacuum): from 22 s (24 atoms, 16 k-points, 4 steps) to 6.9 min (80 atoms, 20 k-points, 6 steps) on 16 vCPUs (AMD EPYC), summing to 20 min.", "HSE06 single point with band energies, 2 runs (8 atoms, 80 k-points): 23 s (bands at 1 k-point) and 36 s (bands at 5 k-points) on 16 vCPUs (AMD EPYC).", "HSE06 single point (8 atoms, 80 k-points): 68 s on 16 vCPUs (AMD EPYC).", "r²SCAN single point with band energies, 2 runs (8 atoms, bands at 1 k-point): 13 s (80 k-points) and 16 s (5×5×5 k-mesh) on 4 vCPUs (AMD EPYC).", "r²SCAN single point with band energies (40 atoms, 25 k-points, bands at 20 k-points, cell with vacuum): 81 s on 16 vCPUs (AMD EPYC).", "HSE06 single point, 5 runs (cell with vacuum): from 67 s (24 atoms, 9 k-points) to 4.8 min (48 atoms, 6 k-points) on 16 vCPUs (AMD EPYC), summing to 9.4 min.", "Together these used 20 vCPU-hours.", "These runs were for 7 cuts of its faces together."]}}